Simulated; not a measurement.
{"formula": "NiTiO3", "space_group": "R-3", "property": "the paramagnet's gap, local moments and mass enhancement, from its d electrons' repulsion", "method": {"name": "DFT+DMFT, starting from the crystal as relaxed in r²SCAN+U (U = 2.4 eV on Ni and 1.4 eV on Ti)", "program": "w2dynamics 1.1.5; Quantum ESPRESSO 7.5; TRIQS 4.0.2", "settings": {"double_counting": "following", "bands": "pbesol", "kelvin": 600, "anion_u": true}, "run_in": "PBEsol+DMFT at 600 K", "by_quantity": ["band gap: PBEsol+DMFT at 600 K, paramagnetic"], "in_general": "Dynamical mean-field theory solves open d shells' density–density repulsion by quantum Monte Carlo, without magnetic order, spin–orbit coupling or correlations between atoms. It starts from DFT, with a fixed U lowering anions' p levels. U is from linear response (±0.5 eV), and J 70% of the atom's. Gaps are mostly within 1 eV of measurement (Fe₂O₃'s is nearly doubled), γ within about threefold. Some Mott insulators stay metallic. This calculation starts from PBEsol's bands. In our tests its gaps on r²SCAN's and PBEsol's bands differed by up to about 0.8 eV, either way. On r²SCAN's its γ was lower in 9 of 10 metals, typically by 15%, and so further below measurement in 8. On r²SCAN's bands over a third of the high-spin oxides of Mn, Fe and Co didn't settle, and so got no values. On PBEsol's, the fluoride MnF₂'s gap is 2 to 4 eV too narrow. Quantum ESPRESSO gives the bands and U. TRIQS gives the orbitals and lattice sums, and w2dynamics the Monte Carlo, which TRIQS repeats. Our own scripts run the loop, fit the self-energy, and derive gaps, masses and γ.", "caveats": ["A broad band may give none, though it holds many states. The gap is found from a self-energy that is continued from imaginary frequencies, so gaps that differ by under about 0.4 eV may differ only by noise.", "Hund's coupling, the double counting and the use of a U on anions were chosen here to suit measured gaps, masses and heat capacities, perhaps including this crystal's."]}, "values": {"paramagnet's_state_by_DMFT_(insulator_semimetal_bad_metal_damped_metal_or_Fermi_liquid)": "insulator", "paramagnet's_gap_by_DMFT_in_eV": 3.2, "magnetic_ions'_share_of_the_states_at_the_poorer_edge_of_the_gap_by_DMFT_taken_as_0_if_there_is_no_gap_or_a_wide_band_sets_it_in_%": 2, "mass_enhancement_by_DMFT": null, "electronic_heat_capacity_coefficient_γ_by_DMFT_per_formula_unit_in_mJ/(mol_K²)": null, "paramagnet's_largest_lasting_local_moment_along_one_axis_by_DMFT_in_μB": 1.9, "largest_instantaneous_local_moment_along_one_axis_by_DMFT_in_μB": 1.9}, "structure": {"cell": {"a": 5.042, "c": 13.797}, "sites": [["Ni", "6c", 0, 0, 0.1496], ["Ti", "6c", 0, 0, 0.356], ["O", "18f", 0.0157, 0.7015, 0.2533]], "relaxed_in": "r²SCAN+U (U = 2.4 eV on Ni and 1.4 eV on Ti)", "starting_structure": "a measured one from the Crystallography Open Database"}, "notes_on_the_results": {"notes": ["DFT+DMFT of the paramagnet at 600 K, by w2dynamics and TRIQS on Quantum ESPRESSO's PBEsol bands without spin. The p levels are lowered by a fixed U, from linear response in other compounds: 8 eV on O. The d shells have U from linear response and J at 70% of the free atom's: 9.0 and 0.93 eV for Ni. Those of Ti have too few states just above or just below the Fermi level to count as open, and were left as bands.", "The paramagnet is an insulator, with a gap of 3.2 eV, where the bands have none. In their nearest 0.5 eV, the main bodies of states are 62% Ni d on the filled side and 2% Ni d on the empty one.", "Ni's d shell holds 8.10 electrons with its share of the bonds (8.29 in the bands), and that number fluctuates by ±0.37. Electrons in each orbital, lowest level first (x lies along a, and z at right angles to a and b): t₂g (dz²) 1.99; t₂g 1.99 × 2; eg 1.06 × 2.", "Ni's moment is 1.90 μB at any instant, as a root mean square along one axis, and 1.86 μB of that lasts rather than being screened. Its d states peak at about −2.2, +2.3 and +5.2 eV from the middle of the gap. Peaks that lie over 1 eV away are rough, and may merge. A broad band may give none, though it holds many states. The gap is found from a self-energy that is continued from imaginary frequencies, so gaps that differ by under about 0.4 eV may differ only by noise."]}, "run_times": {"this_calculation": ["Quantum ESPRESSO, DFPT@PBEsol linear-response Hubbard U with its ground state (10 atoms, 1 perturbed atom, coarse k- and q-meshes): 6.6 min on 16 vCPUs (AMD EPYC)."]}}